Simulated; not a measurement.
{"material": "amorphous Hf₂Nd₂O₇ on Si", "family": "amorphous insulators on silicon, germanium and other cubic channels", "design": {"channel": "Si", "host": "Hf", "guest": "Nd", "share": 0.5, "nitrogen": 0}, "what": "one periodic stack of amorphous Hf₂Nd₂O₇ and Si(001), with two interfaces", "formula": "Hf20Nd20O86Si88", "method": "A stack is periodic, with two abrupt interfaces on Si(001), and has no native oxide, interlayer, hydrogen or fixed charge. The insulator has just enough extra anions to take the electrons of the faces' cut bonds. The insulator was melted and quenched between the faces by the learned potential PET-MAD, with every mass set to 25 u, under restraints that keep the channel whole, its back bonds free of anions, the anions apart and the film unpolarised. Then r²SCAN relaxed it for up to about eight steps at one k-point, with the channel's inner planes held, and lined up the two sides by the potentials at their atoms. The insulator's edges are medians over 6 cells of the glass alone, which PET-MAD quenched and r²SCAN relaxed. They are from PBE0 with 1/ε∞ of exact exchange, in one snapshot of PET-MAD's zero-point and 300 K vibrations. The channel's edges are HSE06's at r²SCAN's lattice, with the valence edge raised as spin–orbit coupling raises r²SCAN's. The code is our DFT code, but for the channel's lattice and spin–orbit shift and the glass's ε∞, which are VASP's.", "check_against_measurements": {"summary": "This method failed its check, against internal photoemission from one group on 12 channels and photoemission from seven groups on silicon. Between channels, a change in the insulator's conduction edge over the channel's valence edge was 0.68 eV off (root mean square), where 0.5 was allowed and predicting no change gives 0.70. A change of insulator was 0.69 eV off for electrons, against 0.64, and 0.87 for holes, against 0.92. Without silica, both were about twice as far off as predicting no change. Against internal photoemission, the conduction edges of insulators other than silica lay 0.5 eV too low on silicon, on average, and 0.5 eV too high on germanium. Barriers for holes were 0.7 eV too high on average, and Al₂O₃'s and HfO₂'s on silicon 0.9 to 2.3 eV too high. Nine of the alloy channels weren't compared, SiGe among them. The channel's gap, which the barrier for electrons subtracts, is unchecked, as are the density, the permittivity and the bonds.", "properties": {}}, "known_limit": "Where our DFT code holds a lanthanide's 4f shell in the core, it uses pslibrary's PAW files with an added f projector. That projector was set by agreement with VASP, so a repeat in VASP isn't wholly independent.", "caveats": ["The potential feels no long-range field, and it sets where the ions near the interface end up, and so the interface's dipole. Melting eight pairs again in r²SCAN moved their mean barriers by up to 0.7 eV, and the standard errors leave that out.", "A stack has a gap if r²SCAN gives it over 0.3 eV at its one k-point. The others are averaged in, and the mean is unsound if they are the majority.", "The learned potential treated Nd as La. DFT has Nd with its 4f shell in the core, so the edges leave out any 4f levels.", "By our own rule, a cell is partly crystallised if its cations' strongest Bragg peak is over half a perfect crystal's. Glassy ones have 0.15 to 0.4 of it, and some lie between.", "The hybrid's gaps of these glasses can miss those of real films by about 2 eV either way. Silica's is 9.9 eV against a measured 8.9 (Afanas'ev and Stesmans, 2000)."], "against_photoemission": "This very pair wasn't compared. In the check's Al₂Hf₂O₇ on Si, the insulator's conduction edge over the channel's valence edge is 0.76 eV below one group's measured value, and the barrier for holes is 1.77 eV above one group's measured value. In the check's HfO₂ on Si, the insulator's conduction edge over the channel's valence edge is 0.65 eV below the median of 3 series of measurements (whose values span 0.1 eV), and the barrier for holes is 1.12 eV above the median of 6 series of measurements (whose values span 0.6 eV). In the check's Hf₀.₇Si₀.₃O₂ on Si, the insulator's conduction edge over the channel's valence edge is 0.37 eV below the median of 2 series of measurements (whose values span 0.5 eV), and the barrier for holes is 1.20 eV above the median of 2 series of measurements (whose values span 0.6 eV). In the check's Hf₀.₉Si₀.₁O₂ on Si, the insulator's conduction edge over the channel's valence edge is 0.25 eV below one group's measured value, and the barrier for holes is 0.63 eV above one group's measured value. This design may miss by another amount.", "this_stack": {"electron_barrier_ev": 1.2, "hole_barrier_ev": 3.332, "r2scan_gap_at_one_k_point_ev": 1.22}, "mean_of_all_stacks": {"electron_barrier_ev": 1.567, "hole_barrier_ev": 2.965, "percent_with_a_gap": 100.0}, "partly_crystallised": false, "strongest_bragg_peak_of_the_cations": 0.311, "mean_atom_of_the_channel_faces": {"bonds_to_insulator_anions": 2.0, "bonds_to_insulator_cations": 0.0, "bonds_along_the_face": 0.0, "share_with_under_four_bonds": 0.0}, "largest_force_left_ev_angstrom": 0.115, "quench_ps": 13.8, "structure_from_learned_potential": {"lattice_angstrom": [[10.88, 0.0, 0.0], [0.0, 10.88, 0.0], [0.0, 0.0, 32.112]], "sites_fractional": [["Si", 0.021, 0.0157, 0.4239], ["Si", 0.2325, 0.2245, 0.4232], ["Si", 0.9907, 0.4796, 0.4205], ["Si", 0.2787, 0.7725, 0.4282], ["Si", 0.4896, 0.9781, 0.4246], ["Si", 0.783, 0.2709, 0.4226], ["Si", 0.5311, 0.5087, 0.422], ["Si", 0.7329, 0.7194, 0.4235], ["Si", 0.1288, 0.3677, 0.38], ["Si", 0.3811, 0.1216, 0.3826], ["Si", 0.1293, 0.8694, 0.3839], ["Si", 0.3799, 0.6234, 0.3843], ["Si", 0.6363, 0.3717, 0.3797], ["Si", 0.8812, 0.1229, 0.381], ["Si", 0.6275, 0.8677, 0.3822], ["Si", 0.8765, 0.6195, 0.3802], ["Si", 0.0009, 0.2485, 0.3376], ["Si", 0.2505, 0.9989, 0.3399], ["Si", 0.0014, 0.7501, 0.34], ["Si", 0.2526, 0.5015, 0.3402], ["Si", 0.5016, 0.2496, 0.3397], ["Si", 0.7497, 0.9986, 0.3401], ["Si", 0.499, 0.7488, 0.3392], ["Si", 0.7521, 0.5001, 0.3371], ["Si", 0.125, 0.125, 0.2965], ["Si", 0.375, 0.375, 0.2965], ["Si", 0.125, 0.625, 0.2965], ["Si", 0.375, 0.875, 0.2965], ["Si", 0.625, 0.125, 0.2965], ["Si", 0.875, 0.375, 0.2965], ["Si", 0.625, 0.625, 0.2965], ["Si", 0.875, 0.875, 0.2965], ["Si", 0.0, 0.0, 0.2541], ["Si", 0.25, 0.25, 0.2541], ["Si", 0.0, 0.5, 0.2541], ["Si", 0.25, 0.75, 0.2541], ["Si", 0.5, 0.0, 0.2541], ["Si", 0.75, 0.25, 0.2541], ["Si", 0.5, 0.5, 0.2541], ["Si", 0.75, 0.75, 0.2541], ["Si", 0.125, 0.375, 0.2118], ["Si", 0.375, 0.125, 0.2118], ["Si", 0.125, 0.875, 0.2118], ["Si", 0.375, 0.625, 0.2118], ["Si", 0.625, 0.375, 0.2118], ["Si", 0.875, 0.125, 0.2118], ["Si", 0.625, 0.875, 0.2118], ["Si", 0.875, 0.625, 0.2118], ["Si", 0.0, 0.25, 0.1694], ["Si", 0.25, 0.0, 0.1694], ["Si", 0.0, 0.75, 0.1694], ["Si", 0.25, 0.5, 0.1694], ["Si", 0.5, 0.25, 0.1694], ["Si", 0.75, 0.0, 0.1694], ["Si", 0.5, 0.75, 0.1694], ["Si", 0.75, 0.5, 0.1694], ["Si", 0.125, 0.125, 0.1271], ["Si", 0.375, 0.375, 0.1271], ["Si", 0.125, 0.625, 0.1271], ["Si", 0.375, 0.875, 0.1271], ["Si", 0.625, 0.125, 0.1271], ["Si", 0.875, 0.375, 0.1271], ["Si", 0.625, 0.625, 0.1271], ["Si", 0.875, 0.875, 0.1271], ["Si", 0.0023, 0.0014, 0.0849], ["Si", 0.2515, 0.2437, 0.0849], ["Si", 0.0001, 0.5016, 0.0846], ["Si", 0.2532, 0.7456, 0.0826], ["Si", 0.4987, 0.004, 0.0848], ["Si", 0.7418, 0.2562, 0.0835], ["Si", 0.5017, 0.5021, 0.0828], ["Si", 0.75, 0.7475, 0.0841], ["Si", 0.1212, 0.3659, 0.0453], ["Si", 0.3757, 0.1239, 0.0396], ["Si", 0.1299, 0.878, 0.0418], ["Si", 0.3826, 0.6231, 0.0373], ["Si", 0.6218, 0.3835, 0.0362], ["Si", 0.8766, 0.1331, 0.0453], ["Si", 0.6233, 0.8781, 0.0442], ["Si", 0.8777, 0.6257, 0.0403], ["Si", 0.9732, 0.2747, 0.0003], ["Si", 0.2692, 0.9803, 0.997], ["Si", 0.9844, 0.7749, 0.0006], ["Si", 0.2595, 0.4689, 0.0037], ["Si", 0.4725, 0.271, 0.9958], ["Si", 0.7705, 0.9893, 0.0066], ["Si", 0.4896, 0.7828, 0.9963], ["Si", 0.773, 0.4921, 0.9939], ["O", 0.1384, 0.7184, 0.8505], ["O", 0.0623, 0.5429, 0.4583], ["O", 0.6864, 0.1817, 0.6698], ["O", 0.6495, 0.9548, 0.8842], ["Nd", 0.8269, 0.366, 0.5222], ["Hf", 0.0475, 0.6509, 0.6673], ["O", 0.9466, 0.6009, 0.6156], ["O", 0.0168, 0.2163, 0.9575], ["Nd", 0.5277, 0.3462, 0.6814], ["O", 0.1751, 0.6268, 0.62], ["O", 0.1301, 0.117, 0.4364], ["Nd", 0.8306, 0.8391, 0.7207], ["O", 0.2294, 0.4734, 0.7598], ["Nd", 0.1942, 0.871, 0.7286], ["O", 0.6765, 0.1354, 0.5436], ["O", 0.3438, 0.7991, 0.8927], ["Nd", 0.9908, 0.7296, 0.5021], ["Hf", 0.8013, 0.217, 0.7171], ["Hf", 0.3034, 0.1241, 0.817], ["Nd", 0.8499, 0.0086, 0.8166], ["O", 0.1063, 0.1118, 0.5983], ["O", 0.5592, 0.7746, 0.9513], ["O", 0.859, 0.761, 0.8478], ["O", 0.9061, 0.0166, 0.8861], ["O", 0.0171, 0.8316, 0.6743], ["O", 0.9632, 0.2295, 0.6814], ["O", 0.2039, 0.2221, 0.7801], ["O", 0.7954, 0.3654, 0.891], ["Nd", 0.981, 0.9236, 0.5993], ["Hf", 0.6675, 0.1457, 0.6064], ["O", 0.5536, 0.0069, 0.6141], ["O", 0.8849, 0.3789, 0.4388], ["O", 0.3351, 0.1106, 0.5424], ["O", 0.5535, 0.3318, 0.8715], ["O", 0.117, 0.3721, 0.6263], ["O", 0.3801, 0.881, 0.4376], ["O", 0.6322, 0.8611, 0.6967], ["Hf", 0.8729, 0.503, 0.7352], ["O", 0.7138, 0.8638, 0.788], ["O", 0.5465, 0.6765, 0.7725], ["O", 0.3348, 0.2614, 0.6788], ["O", 0.5505, 0.0283, 0.4672], ["O", 0.6369, 0.2784, 0.7465], ["O", 0.0176, 0.2672, 0.8472], ["Hf", 0.3378, 0.6151, 0.6523], ["O", 0.3532, 0.364, 0.9786], ["Nd", 0.5196, 0.9301, 0.764], ["Hf", 0.0612, 0.4987, 0.5773], ["Hf", 0.2838, 0.8359, 0.8329], ["O", 0.855, 0.0989, 0.6069], ["O", 0.9832, 0.5103, 0.8149], ["O", 0.4303, 0.6097, 0.5384], ["O", 0.972, 0.9791, 0.47], ["O", 0.472, 0.4299, 0.4592], ["Nd", 0.3076, 0.25, 0.6051], ["O", 0.8346, 0.6538, 0.7697], ["O", 0.8722, 0.8793, 0.9936], ["O", 0.4718, 0.8528, 0.8301], ["Nd", 0.7587, 0.9871, 0.497], ["Nd", 0.0987, 0.121, 0.9033], ["O", 0.7962, 0.7788, 0.4641], ["O", 0.9229, 0.5475, 0.5367], ["O", 0.2155, 0.0289, 0.9541], ["O", 0.2732, 0.4806, 0.8871], ["Hf", 0.9915, 0.6977, 0.8142], ["O", 0.3699, 0.3664, 0.5447], ["O", 0.8661, 0.8703, 0.545], ["Hf", 0.5779, 0.3033, 0.8049], ["Nd", 0.3047, 0.7693, 0.5498], ["Hf", 0.8681, 0.357, 0.8327], ["Nd", 0.6949, 0.1678, 0.9066], ["O", 0.5138, 0.233, 0.9483], ["O", 0.7383, 0.2171, 0.467], ["O", 0.5011, 0.5049, 0.9226], ["O", 0.1657, 0.5991, 0.5398], ["O", 0.014, 0.7495, 0.9513], ["O", 0.2865, 0.7271, 0.7798], ["O", 0.6256, 0.3979, 0.5326], ["Nd", 0.826, 0.8482, 0.9185], ["O", 0.4161, 0.7571, 0.6243], ["O", 0.8413, 0.364, 0.6041], ["O", 0.4837, 0.1439, 0.8035], ["O", 0.2178, 0.6838, 0.6962], ["O", 0.4345, 0.5467, 0.702], ["O", 0.2704, 0.2694, 0.4696], ["Hf", 0.3992, 0.3618, 0.9088], ["O", 0.3088, 0.9655, 0.7813], ["O", 0.6337, 0.6789, 0.8717], ["O", 0.0329, 0.5059, 0.7081], ["O", 0.3844, 0.9344, 0.6983], ["Hf", 0.5034, 0.8897, 0.6564], ["O", 0.8688, 0.3773, 0.9881], ["Nd", 0.1819, 0.406, 0.8268], ["O", 0.7464, 0.2087, 0.8268], ["Hf", 0.3842, 0.5745, 0.7608], ["O", 0.2381, 0.7285, 0.4744], ["O", 0.1722, 0.5248, 0.9689], ["O", 0.6304, 0.5453, 0.6162], ["Hf", 0.9819, 0.2396, 0.6183], ["O", 0.631, 0.6141, 0.4373], ["O", 0.3853, 0.4641, 0.623], ["Hf", 0.6592, 0.4965, 0.8939], ["Nd", 0.1497, 0.1077, 0.5215], ["O", 0.8499, 0.64, 0.6857], ["O", 0.8828, 0.337, 0.7631], ["O", 0.7082, 0.4887, 0.8247], ["Hf", 0.5274, 0.8209, 0.8905], ["O", 0.7313, 0.0325, 0.9605], ["O", 0.011, 0.8393, 0.774], ["O", 0.7425, 0.5504, 0.9483], ["O", 0.036, 0.3182, 0.5512], ["Hf", 0.5073, 0.475, 0.5714], ["Nd", 0.5014, 0.227, 0.5047], ["Hf", 0.6872, 0.6828, 0.8094], ["O", 0.2063, 0.9966, 0.8509], ["Hf", 0.7918, 0.5136, 0.6376], ["O", 0.1263, 0.8831, 0.5464], ["Nd", 0.2022, 0.6661, 0.9215], ["Nd", 0.1609, 0.3192, 0.7144], ["O", 0.5389, 0.2808, 0.6074], ["Nd", 0.2804, 0.4915, 0.4888], ["O", 0.4519, 0.4321, 0.7936], ["O", 0.8343, 0.0552, 0.7429], ["O", 0.7655, 0.4184, 0.6918], ["O", 0.3684, 0.869, 0.9861], ["O", 0.2973, 0.2381, 0.8686]]}, "structure_after_r2scan": {"lattice_angstrom": [[10.88, 0.0, 0.0], [0.0, 10.88, 0.0], [0.0, 0.0, 32.112]], "sites_fractional": [["Si", 0.0153, 0.019, 0.4252], ["Si", 0.2263, 0.2253, 0.4246], ["Si", 0.9842, 0.4794, 0.4223], ["Si", 0.2725, 0.7739, 0.4304], ["Si", 0.483, 0.9793, 0.4266], ["Si", 0.7808, 0.2694, 0.4215], ["Si", 0.5251, 0.5101, 0.4228], ["Si", 0.7266, 0.7196, 0.4245], ["Si", 0.1238, 0.3689, 0.3812], ["Si", 0.3761, 0.1226, 0.3838], ["Si", 0.1252, 0.871, 0.3855], ["Si", 0.3754, 0.6259, 0.3853], ["Si", 0.6317, 0.3728, 0.3805], ["Si", 0.8805, 0.1241, 0.3802], ["Si", 0.6231, 0.87, 0.3836], ["Si", 0.8726, 0.6204, 0.3815], ["Si", 0.0012, 0.249, 0.3373], ["Si", 0.2484, 0.9983, 0.3404], ["Si", 0.9998, 0.7494, 0.3405], ["Si", 0.2508, 0.5008, 0.3407], ["Si", 0.4996, 0.2485, 0.3399], ["Si", 0.748, 0.9973, 0.3402], ["Si", 0.4975, 0.749, 0.3397], ["Si", 0.7507, 0.4992, 0.3376], ["Si", 0.125, 0.125, 0.2965], ["Si", 0.375, 0.375, 0.2965], ["Si", 0.125, 0.625, 0.2965], ["Si", 0.375, 0.875, 0.2965], ["Si", 0.625, 0.125, 0.2965], ["Si", 0.875, 0.375, 0.2965], ["Si", 0.625, 0.625, 0.2965], ["Si", 0.875, 0.875, 0.2965], ["Si", 0.0, 0.0, 0.2541], ["Si", 0.25, 0.25, 0.2541], ["Si", 0.0, 0.5, 0.2541], ["Si", 0.25, 0.75, 0.2541], ["Si", 0.5, 0.0, 0.2541], ["Si", 0.75, 0.25, 0.2541], ["Si", 0.5, 0.5, 0.2541], ["Si", 0.75, 0.75, 0.2541], ["Si", 0.125, 0.375, 0.2118], ["Si", 0.375, 0.125, 0.2118], ["Si", 0.125, 0.875, 0.2118], ["Si", 0.375, 0.625, 0.2118], ["Si", 0.625, 0.375, 0.2118], ["Si", 0.875, 0.125, 0.2118], ["Si", 0.625, 0.875, 0.2118], ["Si", 0.875, 0.625, 0.2118], ["Si", 0.0, 0.25, 0.1694], ["Si", 0.25, 0.0, 0.1694], ["Si", 0.0, 0.75, 0.1694], ["Si", 0.25, 0.5, 0.1694], ["Si", 0.5, 0.25, 0.1694], ["Si", 0.75, 0.0, 0.1694], ["Si", 0.5, 0.75, 0.1694], ["Si", 0.75, 0.5, 0.1694], ["Si", 0.125, 0.125, 0.1271], ["Si", 0.375, 0.375, 0.1271], ["Si", 0.125, 0.625, 0.1271], ["Si", 0.375, 0.875, 0.1271], ["Si", 0.625, 0.125, 0.1271], ["Si", 0.875, 0.375, 0.1271], ["Si", 0.625, 0.625, 0.1271], ["Si", 0.875, 0.875, 0.1271], ["Si", 0.0022, 0.0004, 0.0842], ["Si", 0.2483, 0.2466, 0.0848], ["Si", 0.9975, 0.5044, 0.0846], ["Si", 0.2531, 0.7467, 0.0825], ["Si", 0.4954, 0.0071, 0.0843], ["Si", 0.7446, 0.2532, 0.0832], ["Si", 0.5033, 0.5019, 0.0836], ["Si", 0.7481, 0.7502, 0.0837], ["Si", 0.1224, 0.3739, 0.0453], ["Si", 0.367, 0.1244, 0.0385], ["Si", 0.126, 0.8736, 0.0405], ["Si", 0.3903, 0.6294, 0.0387], ["Si", 0.6198, 0.3788, 0.0372], ["Si", 0.8828, 0.136, 0.0434], ["Si", 0.6242, 0.8852, 0.0437], ["Si", 0.8727, 0.6261, 0.0394], ["Si", 0.9809, 0.2813, 0.999], ["Si", 0.261, 0.9787, 0.9954], ["Si", 0.9778, 0.7734, 0.9984], ["Si", 0.2631, 0.4832, 0.0063], ["Si", 0.4645, 0.2744, 0.9966], ["Si", 0.7706, 0.9955, 0.0053], ["Si", 0.4913, 0.7908, 0.996], ["Si", 0.7676, 0.4863, 0.9952], ["O", 0.1317, 0.7244, 0.8466], ["O", 0.0564, 0.5429, 0.4603], ["O", 0.6762, 0.1882, 0.6704], ["O", 0.6489, 0.9607, 0.8803], ["Nd", 0.8008, 0.3461, 0.5194], ["Hf", 0.0409, 0.6579, 0.6637], ["O", 0.945, 0.5983, 0.6123], ["O", 0.0353, 0.2333, 0.956], ["Nd", 0.5162, 0.3502, 0.6789], ["O", 0.1785, 0.6732, 0.6195], ["O", 0.1251, 0.1179, 0.4403], ["Nd", 0.8238, 0.8407, 0.7225], ["O", 0.2059, 0.4843, 0.7629], ["Nd", 0.1819, 0.8641, 0.7273], ["O", 0.6814, 0.1472, 0.5442], ["O", 0.3385, 0.7898, 0.8915], ["Nd", 0.9733, 0.7309, 0.503], ["Hf", 0.7863, 0.2185, 0.7189], ["Hf", 0.2954, 0.1282, 0.8143], ["Nd", 0.8015, 0.0087, 0.8199], ["O", 0.096, 0.115, 0.6001], ["O", 0.5616, 0.7869, 0.9505], ["O", 0.8473, 0.7653, 0.8468], ["O", 0.9076, 0.016, 0.8834], ["O", 0.0081, 0.8386, 0.6731], ["O", 0.9548, 0.2349, 0.6842], ["O", 0.1928, 0.2311, 0.7792], ["O", 0.7805, 0.3611, 0.8918], ["Nd", 0.9717, 0.9288, 0.599], ["Hf", 0.6568, 0.151, 0.6063], ["O", 0.5504, 0.0089, 0.6142], ["O", 0.8777, 0.3785, 0.4407], ["O", 0.3233, 0.1277, 0.5452], ["O", 0.5386, 0.3329, 0.8726], ["O", 0.1023, 0.3741, 0.6205], ["O", 0.3755, 0.8807, 0.4403], ["O", 0.6254, 0.8516, 0.6961], ["Hf", 0.8601, 0.5053, 0.7289], ["O", 0.6973, 0.8548, 0.7852], ["O", 0.5373, 0.6667, 0.7745], ["O", 0.3189, 0.2723, 0.6794], ["O", 0.5418, 0.0338, 0.4693], ["O", 0.6238, 0.2927, 0.7459], ["O", 0.0047, 0.2657, 0.848], ["Hf", 0.3318, 0.6217, 0.653], ["O", 0.3496, 0.3735, 0.9798], ["Nd", 0.4926, 0.8805, 0.7601], ["Hf", 0.0261, 0.4792, 0.569], ["Hf", 0.276, 0.8427, 0.8327], ["O", 0.8443, 0.0976, 0.6111], ["O", 0.9724, 0.512, 0.825], ["O", 0.4145, 0.614, 0.5357], ["O", 0.9577, 0.9847, 0.4707], ["O", 0.4601, 0.432, 0.4596], ["Nd", 0.2923, 0.2622, 0.6045], ["O", 0.8277, 0.6456, 0.7689], ["O", 0.867, 0.8806, 0.9915], ["O", 0.4619, 0.8681, 0.8311], ["Nd", 0.7495, 0.9903, 0.4965], ["Nd", 0.0915, 0.1221, 0.9012], ["O", 0.7897, 0.7813, 0.4653], ["O", 0.8927, 0.538, 0.5318], ["O", 0.2026, 0.0198, 0.9521], ["O", 0.248, 0.4792, 0.8886], ["Hf", 0.9796, 0.6964, 0.8139], ["O", 0.3512, 0.3763, 0.5449], ["O", 0.8539, 0.8718, 0.5459], ["Hf", 0.5645, 0.3094, 0.805], ["Nd", 0.2723, 0.7535, 0.5564], ["Hf", 0.857, 0.3579, 0.834], ["Nd", 0.6742, 0.1742, 0.906], ["O", 0.5034, 0.2369, 0.9484], ["O", 0.7374, 0.2076, 0.4653], ["O", 0.4799, 0.5136, 0.9188], ["O", 0.1416, 0.59, 0.5409], ["O", 0.0016, 0.7492, 0.9481], ["O", 0.3022, 0.7406, 0.7765], ["O", 0.6039, 0.3935, 0.532], ["Nd", 0.8219, 0.8613, 0.918], ["O", 0.4223, 0.7509, 0.6223], ["O", 0.8373, 0.3676, 0.6025], ["O", 0.4732, 0.153, 0.8046], ["O", 0.2051, 0.6737, 0.6979], ["O", 0.4262, 0.5444, 0.7029], ["O", 0.2652, 0.2743, 0.4709], ["Hf", 0.3821, 0.3656, 0.9089], ["O", 0.2917, 0.971, 0.7788], ["O", 0.6235, 0.6811, 0.8714], ["O", 0.021, 0.5049, 0.7023], ["O", 0.3746, 0.9137, 0.6954], ["Hf", 0.502, 0.8854, 0.6542], ["O", 0.8696, 0.3779, 0.9874], ["Nd", 0.165, 0.4007, 0.8285], ["O", 0.7294, 0.2103, 0.8277], ["Hf", 0.3679, 0.5693, 0.7608], ["O", 0.2259, 0.7278, 0.4761], ["O", 0.1812, 0.5563, 0.9737], ["O", 0.6197, 0.5464, 0.6137], ["Hf", 0.9691, 0.2368, 0.621], ["O", 0.626, 0.614, 0.4394], ["O", 0.3712, 0.4727, 0.6225], ["Hf", 0.6436, 0.4966, 0.8945], ["Nd", 0.1356, 0.1095, 0.5228], ["O", 0.8406, 0.6487, 0.6823], ["O", 0.8692, 0.3493, 0.7629], ["O", 0.6933, 0.4862, 0.8261], ["Hf", 0.5209, 0.8245, 0.8897], ["O", 0.732, 0.0399, 0.9585], ["O", 0.0062, 0.8235, 0.769], ["O", 0.7224, 0.5395, 0.9502], ["O", 0.0104, 0.2992, 0.545], ["Hf", 0.491, 0.4823, 0.5691], ["Nd", 0.4753, 0.2326, 0.5047], ["Hf", 0.6819, 0.6759, 0.8098], ["O", 0.2078, 0.0021, 0.852], ["Hf", 0.7821, 0.5204, 0.6338], ["O", 0.1127, 0.8922, 0.5458], ["Nd", 0.1858, 0.6665, 0.9174], ["Nd", 0.1496, 0.3271, 0.7158], ["O", 0.5221, 0.2814, 0.6088], ["Nd", 0.271, 0.5002, 0.4881], ["O", 0.4301, 0.4331, 0.7969], ["O", 0.8169, 0.0572, 0.7454], ["O", 0.7496, 0.4246, 0.6873], ["O", 0.3687, 0.8739, 0.9856], ["O", 0.2819, 0.2413, 0.8677]]}, "definitions": "The barrier for holes is the channel's valence edge less the insulator's, and that for electrons is the insulator's conduction edge less the channel's. By our own rule, the glass's valence edge passes over one filled level for every 20 anions, which in oxides usually puts it 0.2 to 0.7 eV under the highest, and with nitrogen can put it further. Its conduction edge passes over up to as many empty levels that are spread over fewer than ten atoms.", "run_times": ["r²SCAN and HSE06 on the channel's crystal in our DFT code (8 atoms): 26 s on 16 vCPUs (Intel Xeon).", "melt, quench and vibrations of the glass with PET-MAD, 6 runs (99 atoms): 936 to 2,551 s each on 4 vCPUs (AMD EPYC, Intel Xeon).", "r²SCAN relaxation of the glass in our DFT code, 6 runs (99 atoms): 188 to 785 s each on 16 vCPUs (AMD EPYC, Intel Xeon).", "levels of the glass in our DFT code, once with HSE06 and twice with dielectric-dependent PBE0, 6 runs (99 atoms): 411 to 823 s each on 16 vCPUs (AMD EPYC, Intel Xeon).", "melt and quench of the insulator on the channel with PET-MAD, 10 runs (214 atoms): 956 to 1,427 s each on 16 vCPUs (AMD EPYC).", "r²SCAN relaxation of the stack in our DFT code, 10 runs (214 atoms): 167 to 447 s each on 16 vCPUs (AMD EPYC, Intel Xeon)."]}